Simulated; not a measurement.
{"formula": "NaNbO3", "space_group": "Pmn2_1", "property": "band gap under pressure", "method": {"name": "r²SCAN, from cells of slightly less and more volume with the shape and atoms relaxed, at 0 K", "program": "dft", "known_error": "In our tests of r²SCAN on nine mostly stiff crystals without moments, the gap's dE/d ln V was on average 1.0 eV from the measured one and its dE/dP 7 meV per GPa, though a soft crystal's error per GPa can be many times that."}, "notes": ["The remaining notes are on the crystal's structure and ground state.", "The gap in r²SCAN is typically 20 to 30% too narrow, by our tests."], "caution": "Some of these results are doubtful; see the notes after them.", "values": {"gap_slope_with_pressure_meV_per_GPa": 15.0, "gap_slope_with_log_volume_eV": -1.52, "least_direct_gap_slope_with_log_volume_eV": -1.52, "hydrostatic_bulk_modulus_GPa": 101}, "measured": ["Measured on NaNbO3 (Pbcm): bulk modulus 157.5 GPa (298 K)."], "structure": {"cell": {"a": 7.755, "b": 5.549, "c": 5.504}, "sites": [["Na", "2a", 0, 0.2131, 0], ["Na", "2a", 0, 0.7334, 0.4925], ["Nb", "4b", 0.2462, 0.7443, 0.0042], ["O", "2a", 0, 0.2628, 0.5398], ["O", "2a", 0, 0.7667, 0.9089], ["O", "4b", 0.2154, 0.959, 0.2661], ["O", "4b", 0.2165, 0.457, 0.1826]], "relaxed_in": "r²SCAN", "starting_structure": "a calculated one from the Materials Project"}, "ground_state": {"method": "r²SCAN", "program": "dft", "energy_above_hull_meV_per_atom": 0, "band_gap_eV": 2.83, "magnetic_order": "none"}, "notes_on_the_results": {"notes": ["With 2% less and more volume (steps of 0.02 in ln V), and the shape and atoms relaxed, the pressure changes by +2.19 and −1.84 GPa, which is a bulk modulus of 101 GPa. Each 1% of volume changes a by 0.25%, b by 0.28% and c by 0.48%.", "The r²SCAN gap changes by +32 meV when squeezed and by −29 meV when stretched, so dE/d ln V is −1.52 eV and dE/dP is 15.0 meV per GPa.", "The gap stays direct, so the least direct gap has nearly the same slope.", "Its elastic constants didn't settle whether the structure is mechanically stable, and these results are for it with its symmetry kept."]}, "run_times": {"this_property": ["r²SCAN relaxation in a fixed cell, 6 runs (20 atoms, 150 k-points): from 16 s (2 steps) to 41 s (5 steps) on 16 vCPUs, summing to 2.5 min.", "r²SCAN single point with band energies (20 atoms, 36 k-points, bands at 54 k-points): 10 s on 16 vCPUs (Intel Xeon).", "r²SCAN single point with band energies, 2 runs (20 atoms, 36 k-points, bands at 40 k-points): 20 to 21 s each on 4 vCPUs (AMD EPYC).", "Together these used 45 vCPU-minutes."]}}